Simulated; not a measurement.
{"formula": "Yb6IrO12", "space_group": "R-3", "property": "magnetic ground state among collinear orders", "method": {"name": "r²SCAN", "program": "dft", "known_error": "On compounds of Ce, Yb and the actinides in our tests, it told rightly whether a magnet has a net moment or is an antiferromagnet in 29 of 41, and gave moments to 30 of 43 that have no magnetic order. Its competing phases and elements may have used any of our builds. Put on one zero, their energies agreed within 0.13 meV per atom in nine of ten, but about one magnetic run in fifty ended in another state."}, "notes": ["The moments are spins alone, and a site's is that within a sphere whose radius is about 0.4 of its atom's shortest bond. That holds only a third to three quarters of a 4d or 5d ion's spin.", "A label such as O1 counts that element's sites, in the structure's order.", "The values with spin–orbit coupling rest on a further run, with no atom moved and the spins started along c. All the others leave it out.", "r²SCAN binds trivalent Yb too weakly, by about 0.6 eV for each Yb atom beyond its usual error, and divalent YbCl₂ by 0.4, in our tests against measurement. It also puts Yb's filled 4f levels too high, which narrows the gap of a compound of divalent Yb or closes it.", "The ground state's two gaps alone don't show whether spin–orbit coupling has inverted the bands.", "Beside the open 4f shell of trivalent Ce, Eu or Yb, the gap in r²SCAN usually opens at the 4f levels, and was 4 to 8 times too narrow in our tests on five oxides.", "With spin–orbit coupling a gap in r²SCAN is usually too narrow, unless the bands are inverted, so it needn't be nearer the real one than the gap without.", "The magnetic orders were compared without spin–orbit coupling, which is strong on Ir, and can change which is lowest."], "caution": "Some of these results are doubtful; see the notes after them.", "values": {"magnetic_order": "ferromagnetic", "kind_of_order_is_decided_in_this_method": true, "net_moment_μB_per_formula_unit": 9.0, "magnetisation_T": 0.43, "site_moments_μB": {"Yb": 0.93, "Ir": 1.17, "O1": 0.1, "O2": 0.17}, "with_spin_orbit": {"sizes_of_spin_moments_μB": {"Yb": 0.86, "Ir": 1.08, "O": 0.13}, "net_spin_moment_μB_per_formula_unit": 8.34}, "without_it_on_the_same_k_points": {"sizes_of_spin_moments_μB": {"Yb": 0.93, "Ir": 1.17, "O": 0.14}, "net_spin_moment_μB_per_formula_unit": 9.0}, "list_of_orders": [{"order": "parallel spins", "energy_meV_per_magnetic_atom": 0}, {"order": "spins opposed in half of the Ir–Ir pairs at 6.32 Å and none of the Ir–Yb pairs at 3.52 Å", "energy_meV_per_magnetic_atom": 3.0}, {"order": "spins opposed in 1/3 of the Ir–Ir pairs at 6.32 Å and 1/3 of the Ir–Yb pairs at 3.52 Å", "energy_meV_per_magnetic_atom": 5.5}, {"order": "spins opposed in all of the Ir–Ir pairs at 6.32 Å and none of the Ir–Yb pairs at 3.52 Å", "energy_meV_per_magnetic_atom": 6.3}, {"order": "Ir opposed to Yb (spins opposed in none of the Ir–Ir pairs at 6.32 Å and all of the Ir–Yb pairs at 3.52 Å)", "energy_meV_per_magnetic_atom": 14.4}]}, "structure": {"cell": {"a": 9.592, "c": 9.156}, "sites": [["Yb", "18f", 0.0433, 0.2553, 0.6464], ["Ir", "3a", 0, 0, 0], ["O", "18f", 0.0322, 0.2231, 0.4], ["O", "18f", 0.0417, 0.1898, 0.8887]], "relaxed_in": "r²SCAN", "starting_structure": "a guess, made by putting other elements into another crystal's structure, and relaxing or resizing it with learned potentials"}, "ground_state": {"method": "r²SCAN", "program": "dft", "energy_above_hull_meV_per_atom": 0}, "notes_on_the_results": {"notes": ["By their coarse meshes of k-points, the list's energies can be several meV off.", "This is the lowest state found from seven collinear starts. The list's distances and energies, per Yb or Ir atom, are from rougher runs with fewer k-points, on the structure relaxed from parallel spins. With the full k-points, and relaxed only where that promised a gain, the best other state of short period (spins opposed in 1/3 of the Ir–Ir pairs at 6.32 Å and 1/3 of Ir–Yb at 3.52 Å) lies 5.5 meV per Yb or Ir atom higher. An order that turns over less often, as with two layers up and two down, or unevenly, as with one spin in four, lies closer to parallel spins, at +3.0 meV per Yb or Ir atom with the full k-points, but isn't counted as the best other state. The list leaves out further states, from +11.5 up."]}}